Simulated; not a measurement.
{"formula": "Ca2ScWO6", "space_group": "C2/m", "property": "electric field gradients and quadrupole couplings", "method": {"name": "r²SCAN+U (U = 3 eV on W)", "program": "dft", "known_error": "In our tests on 74 crystals, none a known magnet or with a U, 83 quadrupole couplings lay typically 10% from the measured ones, but small ones can be far off, and in four salts with nearly degenerate d orbitals Fe's Mössbauer splittings were mostly 1.6 to 3 times too large."}, "notes": ["The gradients are for atoms at rest. Vzz is the tensor's principal value of largest size. A coupling is the size of eQVzz/h, for the isotope's tabulated quadrupole moment Q (Stone, IAEA, INDC(NDS)-0833, 2021). A site's number counts its element's sites in the structure's order.", "Spin–orbit coupling is left out, which can move the gradients at and beside W. In our tests it moved some heavy elements' by next to nothing, and Bi's in Bi₂Se₃ by over half.", "We haven't compared a gradient at W with measurement, so the known error doesn't cover it.", "The gradients are those of the magnetic state, whose order, uneven filling of the orbitals or slight distortion can give a site a gradient or an asymmetry that the structure's symmetry forbids. Where it makes a site's atoms differ, the largest is given. An NQR line leaves out the hyperfine field of that order, which would split it.", "The remaining notes are on the crystal's structure and ground state.", "The gap in r²SCAN+U may be too narrow, but a U on Mo or W can also open a gap in a crystal that is really a metal.", "The magnetic orders were compared without spin–orbit coupling, which is strong on W, and can change which is lowest.", "r²SCAN+U can choose the wrong magnetic order, or give one to a crystal that really has none.", "A U can give moments to a compound with one d electron that really has none, as it does the metal SrVO₃, and VO₂, whose ions really pair."], "caution": "The crystal's structure or ground state is in some doubt; see the notes after the results.", "values": {"sites": {"Ca": {"Vzz_1e21_V_per_m2": -1.99, "asymmetry": 0.32, "isotope": "43Ca", "quadrupole_coupling_size_MHz": 1.96, "highest_NQR_line_MHz": 0.416}, "Sc": {"Vzz_1e21_V_per_m2": 2.9, "asymmetry": 0.42, "Vzz_axis": "towards a neighbouring O", "isotope": "45Sc", "quadrupole_coupling_size_MHz": 15.4, "highest_NQR_line_MHz": 3.25}, "W": {"Vzz_1e21_V_per_m2": 9.62, "asymmetry": 0.5}, "O1": {"Vzz_1e21_V_per_m2": -1.01, "asymmetry": 0.03, "isotope": "17O", "quadrupole_coupling_size_MHz": 0.625, "highest_NQR_line_MHz": 0.187}, "O2": {"Vzz_1e21_V_per_m2": 2.63, "asymmetry": 0.61, "isotope": "17O", "quadrupole_coupling_size_MHz": 1.63, "highest_NQR_line_MHz": 0.459}}}, "structure": {"cell": {"a": 9.564, "b": 5.631, "c": 5.593, "beta": 125.75}, "sites": [["Ca", "4i", 0.2492, 0, 0.7742], ["Sc", "2a", 0, 0, 0], ["W", "2d", 0, 0.5, 0.5], ["O", "4i", 0.2645, 0, 0.3686], ["O", "8j", 0.059, 0.254, 0.805]], "relaxed_in": "r²SCAN+U (U = 3 eV on W)", "starting_structure": "a calculated one from the Alexandria database"}, "ground_state": {"method": "r²SCAN+U", "program": "dft", "energy_above_hull_meV_per_atom": 34, "magnetic_order": "antiferromagnetic"}, "notes_on_the_results": {"notes": ["The remaining notes are on the crystal's structure and ground state.", "The lowest calculated mixture of competing phases rests on the fitted energy of W, with which that metal's compounds are usually off by 0.1 eV for each of its atoms, and seldom by over 0.3. Alloys and other metal-rich compounds of W are left out in r²SCAN+U, and one of them might lower the mixture.", "The electrons with a U may settle in several states, and this is the lowest that a search found in this cell."]}, "run_times": {"this_property": ["r²SCAN+U single point with electric field gradients (20 atoms, 196 k-points, spin-polarised): 64 s on 16 vCPUs (AMD EPYC)."]}}